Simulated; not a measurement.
{"material": "amorphous Ge₃₉Si₁₀S₅₁", "family": "infrared chalcogenide glasses", "design": {"base": "S", "second": "Si", "second_percent": 10, "third": "Ge", "third_percent": 39, "fourth": null, "fourth_percent": 0}, "nominal_atomic_percent": {"Ge": 39.0, "S": 51.0, "Si": 10.0}, "method": "One cell of this glass, which learned potentials quenched from the melt and DFT then relaxed. One cell's values scatter about the glass's. The melts were cooled under a load, which was chosen to bring six trial glasses near their measured densities. So fast a quench leaves more disorder than a real glass has, and the composition may really crystallise or unmix. VASP then calculated the cells in r²SCAN+rVV10 at one k-point, without spin. A cell counts as relaxed if no force is over 0.15 eV/Å. A learned potential proposes how the ions follow a strain or a field, and directions in which it slides are pinned. That can leave one cell's modulus a fifth too high. The moduli are Voigt's averages, an upper bound. Neighbours are counted within 0.4 Å of the sum of their covalent radii but not across four-membered rings, and their means are over the atoms. The mean bond length averages each kind of bond's median. The formation energy is from the elements' crystals and molecules, whose runs had their own cutoff and k-meshes, with no correction. The electrons' responses are plain r²SCAN's. The spectrum is of independent electrons on a finer mesh, with the empty bands raised by HSE06's shift. Tauc's line is fitted where α is 100,000 to 400,000 per cm. The index is at 1550 nm, from that spectrum alone. The index leaves out the defects' absorption, below the Tauc gap or under 0.25 eV in r²SCAN. A nearly gapless cell's index can be a fifth from the others'.", "check_against_measurements": {"summary": "Against measurements on chalcogenide films and glasses, this method's mean error, and its root-mean-square error in a change, were: density 3% low and 4% (32 cases, and 1 with no value); Young's modulus 14% low and 20% (32 cases); index 7% high and 11% (18 cases); dielectric constant κ 4% high and 24% (8 cases, and 2 with no value); Tauc gap 22% low and 29% (27 cases). Over amorphous materials of all sorts, they were 1% high and 2% for 50 bond lengths, and 1% high and 13% for 53 coordination numbers. Between like materials the Tauc gap did no better than predicting no change. There were too few cases to judge dielectric constant κ. No formation energy or thermal conductivity was compared.", "properties": {"density": {"bar": "met", "least_change_taken_as_resolved": "10%"}, "Young's modulus": {"bar": "missed, with an error in a change of 20%, against a bar of 13% and 44% for predicting no change", "least_change_taken_as_resolved": "22%"}, "refractive index": {"bar": "missed, with an error in a change of 11%, against a bar of 3.5% and 22% for predicting no change", "least_change_taken_as_resolved": "13%"}, "mean bond length": {"bar": "missed, with an error in a change of 2.7% among films, against a bar of 2% and 22% for predicting no change", "least_change_taken_as_resolved": "4%"}, "mean coordination number": {"bar": "missed, with an error in a change of 13% (15% among films), against a bar of 10% and 69% for predicting no change", "least_change_taken_as_resolved": "17%"}}, "failed": {"Tauc gap, between like materials": "an error in a change of 29%, against a bar of 9% and 24% for predicting no change"}}, "atoms_in_the_cell": {"Ge": 39, "S": 51, "Si": 10}, "density_g_per_cm3": 3.265, "youngs_modulus_gpa": 30.704, "mean_coordination": 2.92, "mean_bond_length_angstrom": 2.327, "formation_energy_ev_per_atom": -0.262, "bulk_modulus_gpa": 20.652, "shear_modulus_gpa": 12.26, "failures": [], "structure_from_the_learned_potential": {"cubic_cell_side_angstrom": 13.408, "positions_angstrom": {"Ge": [[4.82, 0.079, 5.128], [6.848, 2.222, 7.479], [12.959, 2.393, 6.236], [5.473, 8.611, 1.552], [0.742, 0.119, 5.257], [10.548, 5.869, 10.076], [0.602, 4.34, 10.85], [7.808, 11.489, 2.692], [7.825, 8.991, 2.275], [12.263, 10.691, 2.564], [4.09, 12.2, 7.266], [6.541, 2.967, 4.147], [7.853, 6.761, 13.087], [8.219, 8.562, 9.761], [8.334, 4.939, 2.612], [12.5, 9.079, 6.278], [12.595, 3.294, 1.438], [2.721, 3.802, 3.857], [2.859, 9.047, 8.011], [0.635, 10.973, 0.902], [2.054, 10.171, 4.192], [6.228, 4.608, 10.513], [0.482, 12.012, 8.923], [11.83, 1.434, 8.31], [10.453, 9.46, 8.978], [3.836, 5.287, 10.563], [8.143, 6.196, 10.585], [2.8, 0.301, 3.689], [12.452, 5.875, 0.088], [11.986, 7.874, 10.127], [4.643, 10.938, 1.474], [12.492, 8.189, 12.499], [5.451, 1.305, 9.71], [9.949, 11.944, 9.074], [2.517, 11.659, 2.317], [13.214, 11.017, 4.825], [4.525, 7.778, 3.707], [9.985, 8.306, 1.342], [6.334, 8.542, 5.478]], "S": [[11.697, 4.576, 11.592], [1.036, 9.279, 12.923], [7.622, 9.689, 11.708], [6.852, 0.584, 3.885], [0.825, 4.054, 7.161], [10.26, 0.646, 4.995], [8.319, 3.518, 5.667], [11.664, 8.544, 2.801], [0.159, 12.749, 13.046], [4.692, 7.386, 9.887], [1.896, 13.264, 7.296], [6.67, 6.644, 6.871], [13.167, 1.395, 10.162], [6.746, 12.784, 10.668], [9.372, 2.813, 2.439], [10.61, 9.326, 12.859], [10.908, 5.026, 7.987], [10.699, 12.074, 1.721], [3.495, 10.29, 6.023], [4.783, 7.191, 13.308], [8.648, 11.193, 4.868], [4.255, 10.727, 11.247], [9.982, 1.712, 9.612], [1.196, 4.834, 2.309], [0.799, 2.759, 13.034], [6.631, 9.806, 8.572], [11.702, 3.728, 4.874], [2.279, 8.073, 3.468], [4.994, 2.323, 5.903], [6.878, 2.532, 11.037], [9.923, 6.061, 0.866], [1.435, 6.002, 12.473], [10.896, 1.489, 13.079], [4.856, 4.409, 8.483], [4.639, 5.476, 3.077], [3.268, 2.075, 2.439], [5.609, 11.023, 3.506], [7.032, 4.619, 0.545], [0.333, 6.651, 9.268], [12.875, 1.187, 2.521], [3.958, 3.835, 0.052], [3.107, 6.988, 6.87], [11.885, 12.583, 7.717], [13.14, 6.941, 5.778], [7.995, 7.688, 4.066], [11.03, 12.117, 11.1], [0.451, 9.724, 8.031], [5.599, 12.756, 0.478], [7.51, 13.406, 7.237], [3.69, 0.809, 11.206], [10.358, 8.812, 6.839]], "Si": [[9.899, 2.664, 4.483], [8.32, 13.2, 5.326], [5.053, 5.386, 0.971], [12.048, 0.116, 0.904], [4.911, 12.673, 11.897], [6.241, 10.647, 10.455], [1.919, 4.375, 0.354], [4.87, 6.517, 7.943], [12.891, 5.711, 7.515], [11.282, 0.792, 11.071]]}}, "structure_relaxed_by_dft": {"cubic_cell_side_angstrom": 13.417, "positions_angstrom": {"Ge": [[4.922, 13.386, 4.963], [6.862, 2.193, 7.448], [12.989, 2.409, 6.265], [5.433, 8.687, 1.533], [0.815, 0.118, 5.338], [10.615, 5.866, 10.074], [0.618, 4.335, 10.857], [7.779, 11.463, 2.695], [7.791, 8.973, 2.248], [12.21, 10.763, 2.62], [4.185, 12.218, 7.176], [6.612, 3.01, 4.199], [7.87, 6.767, 13.122], [8.243, 8.543, 9.858], [8.346, 4.896, 2.699], [12.503, 9.114, 6.333], [12.66, 3.282, 1.45], [2.739, 3.874, 3.868], [2.908, 9.068, 8.028], [0.564, 10.978, 0.922], [2.065, 10.212, 4.19], [6.172, 4.628, 10.538], [0.543, 12.027, 9.002], [11.829, 1.398, 8.302], [10.446, 9.486, 9.039], [3.744, 5.262, 10.532], [8.192, 6.143, 10.627], [2.796, 0.327, 3.694], [12.429, 5.845, 0.102], [12.027, 7.886, 10.132], [4.607, 11.023, 1.48], [12.526, 8.155, 12.524], [5.428, 1.301, 9.643], [9.93, 11.947, 9.009], [2.461, 11.709, 2.302], [13.247, 11.064, 4.865], [4.463, 7.829, 3.711], [9.981, 8.332, 1.375], [6.342, 8.548, 5.472]], "S": [[11.689, 4.545, 11.619], [1.062, 9.254, 13.027], [7.63, 9.741, 11.762], [7.001, 0.65, 3.824], [0.899, 4.063, 7.137], [10.345, 0.614, 5.02], [8.432, 3.5, 5.731], [11.589, 8.617, 2.92], [0.037, 12.665, 12.982], [4.601, 7.368, 9.868], [1.969, 13.299, 7.352], [6.646, 6.644, 6.855], [13.098, 1.333, 10.192], [6.733, 12.793, 10.635], [9.411, 2.77, 2.463], [10.637, 9.319, 12.895], [10.993, 5.005, 7.994], [10.638, 12.107, 1.724], [3.502, 10.292, 5.991], [4.865, 7.221, 13.305], [8.687, 11.161, 4.854], [4.258, 10.723, 11.255], [9.934, 1.712, 9.534], [1.19, 4.876, 2.3], [0.848, 2.768, 13.042], [6.644, 9.743, 8.623], [11.775, 3.698, 4.844], [2.213, 8.132, 3.37], [5.019, 2.275, 5.84], [6.794, 2.542, 11.032], [9.956, 6.088, 0.943], [1.449, 6.023, 12.449], [10.889, 1.533, 13.083], [4.831, 4.386, 8.449], [4.649, 5.521, 3.083], [3.244, 2.103, 2.449], [5.558, 11.132, 3.559], [7.049, 4.632, 0.592], [0.387, 6.61, 9.305], [12.93, 1.11, 2.468], [3.968, 3.86, 0.073], [3.118, 7.032, 6.829], [11.959, 12.537, 7.753], [13.192, 6.984, 5.799], [7.949, 7.624, 4.029], [10.765, 12.166, 11.153], [0.473, 9.705, 8.078], [5.514, 12.839, 0.443], [7.535, 13.38, 7.181], [3.639, 0.783, 11.114], [10.369, 8.771, 6.895]], "Si": [[9.956, 2.629, 4.498], [8.388, 13.181, 5.283], [5.072, 5.407, 0.979], [12.009, 0.108, 0.866], [4.885, 12.693, 11.848], [6.249, 10.651, 10.473], [1.922, 4.418, 0.346], [4.847, 6.494, 7.931], [12.964, 5.718, 7.517], [11.167, 0.797, 11.065]]}}, "run_times": ["melt and quench on a learned NEP in LAMMPS, and an anneal on PET-MAD-S 1.6, 6 runs (100 atoms): 1,423 to 1,471 s each on 4 vCPUs (AMD EPYC).", "r²SCAN+rVV10 relaxation in VASP, 6 runs (100 atoms): 451 to 1,882 s each on 16 vCPUs (AMD EPYC).", "r²SCAN response to a field in VASP, 4 runs (100 atoms): 1,420 to 2,083 s each on 16 vCPUs (AMD EPYC, Intel Xeon).", "r²SCAN+rVV10 force constants in VASP, 4 runs (100 atoms): 397 to 1,100 s each on 16 vCPUs (AMD EPYC, Intel Xeon).", "r²SCAN+rVV10 elastic constants in VASP, 6 runs (100 atoms): 708 to 1,444 s each on 16 vCPUs (AMD EPYC, Intel Xeon).", "HSE06 levels in VASP, 4 runs (100 atoms): 108 to 185 s each on 16 vCPUs (AMD EPYC, Intel Xeon).", "r²SCAN optical spectrum in VASP, 4 runs (100 atoms): 402 to 553 s each on 16 vCPUs (AMD EPYC, Intel Xeon)."]}